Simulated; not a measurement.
{"formula": "Ir2Al8Si", "space_group": "C2/m", "property": "optical response and colour of a metal", "method": {"name": "r²SCAN", "program": "dft", "known_error": "In our tests on 21 metals, its reflectance near 633 nm missed the measured one by 4 percentage points in the median, but by 19 to 28 in copper, TiN and AuAl₂, and in an earlier test by 38 in VN."}, "notes": ["The spectrum is that of independent particles, without local fields or spin–orbit coupling. The free electrons' damping isn't calculated, but taken as 0.1 eV. The transitions between bands are smeared by 0.1 eV, and their lifetimes, which would smooth peaks and dips, are left out.", "A reflectance is a flat surface's at normal incidence, and the colour is that of its mirror reflection in daylight. They and ε are means over polarisations. The film is free-standing and has that mean ε, and the sunlight is AM1.5G. The sphere is far smaller than the wavelength, and a value for a range is a mean over photon energy.", "The lowest plasmon is taken as the first energy at which ε₁ rises through zero with an ε₂ under 2, or under 5 if that zero is sharp. The strongest peak of energy loss can lie far higher. Over 8 eV ε₁ often grazes zero, so the plasmon can be many eV wide, and another zero could have counted. Its energy hasn't been tested against measurement."], "values": {"unscreened_plasma_energy_of_free_electrons_eV": 4.27, "least_unscreened_plasma_energy_over_polarisations_eV": 3.89, "polarisation_of_plasmon_and_onset": "in the direction in which the crystal conducts best", "lowest_plasmon_eV": 18.86, "interband_onset_eV": null, "reflectance_percent": {"450 nm": 58, "550 nm": 54, "633 nm": 51, "650 nm": 51}, "permittivity_at_633_nm": {"ε1": 15, "ε2": 23}, "interband_ε2": {"0.5 eV": 35, "0.75 eV": 25, "1 eV": 17, "1.25 eV": 17, "1.5 eV": 21, "2 eV": 24, "3 eV": 29, "5 eV": 10}, "colour_CIELAB": {"L*": 78, "a*": -1, "b*": -3, "C*": 3}, "sunlight_absorbed_by_an_opaque_piece_percent": 45, "daylight_through_a_10_nm_film_percent": 15, "width_of_hyperbolic_range_eV": 0.0, "absorption_of_a_small_sphere_in_water_um2_per_um3": {"400 to 700 nm": 7.6, "700 to 1350 nm": 4.4}, "mean_interband_ε2_from_800_to_2500_nm": 22}, "structure": {"cell": {"a": 6.921, "b": 14.112, "c": 4.681, "beta": 132.64}, "sites": [["Ir", "4g", 0, 0.3426, 0], ["Al", "4h", 0, 0.1006, 0.5], ["Al", "4i", 0.4398, 0, 0.1896], ["Al", "8j", 0.2476, 0.3159, 0.7442], ["Si", "2a", 0, 0, 0]], "relaxed_in": "r²SCAN", "starting_structure": "a calculated one from the Alexandria database"}, "ground_state": {"method": "r²SCAN", "program": "dft", "energy_above_hull_meV_per_atom": 54, "magnetic_order": "none"}, "notes_on_the_results": {"notes": ["The free electrons' plasma energy is 4.27 eV (4.8 perpendicular to the bc plane, 4.1 along c and 3.9 along b). The plasmon is given for light polarised in the direction in which the crystal conducts best. That polarisation's ε₁ first rises through zero at 1.11 eV, but with an ε₂ of 14 that is too damped to count as a plasmon. The lowest zero that is sharp, or has little loss, is the plasmon at 18.86 eV.", "Up to 8 eV, the mean ε₂ of the transitions between bands has a local peak of 30 at 2.8 eV. For light polarised in the direction in which the crystal conducts best, the ε₂ of the transitions between bands is already over 1 at 0.3 eV, the lowest energy that is looked at, so no onset is given. A clear window, in which it stays under 1 just above the plasmon, is looked for only where the plasmon lies under 5 eV.", "At 633 nm, depending on the polarisation, the reflectance runs from 48 to 54%, a contrast of 6 points.", "Between 0.5 and 5 eV, a small sphere of it in water absorbs with its most prominent peak at 1.02 eV, where its cross-section for each volume is 5.1 μm² per μm³ and ε is −1.3 + 16i for the polarisation that absorbs most. By 5 eV that cross-section has risen further, to 50. The sphere's plasmon needs ε₁ near −3.5 and a small ε₂.", "From 2.79 eV to 3.14 eV, ε₁ is negative for one polarisation and positive for another, and that is the widest of several such stretches. But to count as hyperbolic it has to be larger in size than ε₂ in both, and no such range is 0.05 eV wide. Within that stretch it comes nearest at 2.97 eV, where ε is −4.9 + 30i along b and 5.0 + 29i at 8° from a."]}, "run_times": {"this_property": ["r²SCAN single point with independent-particle optics (11 atoms, 360 k-points, 180-point k-mesh for the optics, 94 bands, k·p interpolation between the k-points): 30 s on 16 vCPUs (AMD EPYC)."]}}